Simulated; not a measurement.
{"formula": "Ca2Cu3Ga6", "space_group": "P-62m", "property": "plasma frequency and Fermi velocity", "method": {"name": "r²SCAN", "program": "The DFT code and BoltzTraP2 26.3.1", "known_error": "In our tests on 28 metals, its plasma frequencies missed the measured ones by 13% in the median and were mostly too high, most of all in the magnets Fe and FeSn, at 1.7 and 2.6 times the measured."}, "notes": ["BoltzTraP2 interpolated the bands from 228 irreducible k-points. The sums over the Fermi surface are at 300 K, without spin–orbit coupling. The plasma frequency is Drude's, unscreened. All electrons are taken to have one mean free path λ, which isn't calculated. Correlations that make electrons heavier are left out."], "values": {"plasma_frequency_eV": 4.07, "rms_fermi_velocity_1e5_m_per_s": 6.15, "resistivity_times_mean_free_path_1e-16_ohm_m2": 19.7, "lowest_plasma_frequency_eV": 3.26, "highest_plasma_frequency_eV": 5.34, "resistivity_times_mean_free_path_along_best_axis_1e-16_ohm_m2": 11.2, "resistivity_times_mean_free_path_along_worst_axis_1e-16_ohm_m2": 31.6}, "structure": {"cell": {"a": 7.509, "c": 4.074}, "sites": [["Ca", "2c", "1/3", "2/3", 0], ["Cu", "3g", 0.365, 0, 0.5], ["Ga", "3f", 0.1978, 0, 0], ["Ga", "3g", 0.6921, 0, 0.5]], "relaxed_in": "r²SCAN", "starting_structure": "a calculated one from the Alexandria database"}, "ground_state": {"method": "r²SCAN", "program": "dft", "energy_above_hull_meV_per_atom": 36, "magnetic_order": "none"}, "notes_on_the_results": {"notes": ["The plasma frequency is 3.26 eV in the ab plane and 5.34 along c, with a root mean square of 4.07. On their own k-mesh, these sums have 0.30 states per eV and atom at the Fermi level.", "The resistivity times λ is 31.6 × 10⁻¹⁶ Ω m² in the ab plane and 11.2 along c, with a harmonic mean of 19.7."]}, "run_times": {"this_property": ["r²SCAN single point with band energies (11 atoms, 270 k-points, bands at 49 k-points): 30 s on 4 vCPUs (AMD EPYC).", "r²SCAN single point with band energies, 4 runs (11 atoms, 270 k-points): from 13 s (bands at 108 k-points) to 35 s (bands at 228 k-points) on 16 vCPUs (AMD EPYC), summing to 1.9 min.", "BoltzTraP2, band interpolation and Boltzmann transport, 3 runs (11 atoms, 7 bands): from 6 s (49 irreducible k-points) to 10 s (228 irreducible k-points) on 4 vCPUs (AMD EPYC), summing to 25 s.", "Together these used 34 vCPU-minutes."]}}